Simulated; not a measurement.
{"formula": "VO", "space_group": "Pmmn", "property": "the band gap as a Kohn–Sham gap plus an explicit derivative discontinuity", "method": {"name": "the GLLB-SC potential, starting from the crystal as relaxed in r²SCAN+U (U = 1 eV on V)", "program": "GPAW 26.7.0", "run_in": "GLLB-SC", "in_general": "Kuisma and colleagues' potential (2010) models exact exchange, and jumps when an electron is added. It runs self-consistently on the ground state's structure, in any antiferromagnetic order, without spin–orbit coupling. Against measured gaps (Tran and Blaha's list, 2017), at measured cells, ours err by 0.35 eV without bias for 29 common s–p semiconductors. They average 0.8 eV too high for 19 wide-gap insulators, and 0.9 too low for four copper(I) compounds. GPAW gives the levels and the discontinuity, and our own scripts find the band edges. Any check in JDFTx uses pseudopotentials from an atomic solver of our own, since it can't read GPAW's files.", "caveats": ["GLLB-SC is erratic for antiferromagnets. In our tests Fe₂O₃'s gap lay 2.8 eV over the measured one, and those of MnO, Cr₂O₃, CoO and NiO 0.3 to 1.3 under.", "Real VO has many of both its V and its O sites empty. This is the ideal structure, with none empty."]}, "notes": ["GLLB-SC is erratic for antiferromagnets. In our tests Fe₂O₃'s gap lay 2.8 eV over the measured one, and those of MnO, Cr₂O₃, CoO and NiO 0.3 to 1.3 under. Where a second program found a gap too, that differed from GPAW's by up to 0.9 eV."], "structure": {"origin_choice": 2, "cell": {"a": 3.149, "b": 4.299, "c": 2.958}, "sites": [["V", "2a", 0.25, 0.25, 0.2146], ["O", "2b", 0.25, 0.75, 0.2819]], "relaxed_in": "r²SCAN+U (U = 1 eV on V)", "starting_structure": "a calculated one from the Materials Project"}, "values": {"band_gap_in_GLLB-SC_in_eV": 2.09, "excess_of_the_least_direct_gap_over_the_band_gap_in_GLLB-SC_in_eV": 0.33}, "notes_on_the_results": {"notes": ["Band gap in GLLB-SC, by GPAW, on the structure and in the magnetic order that r²SCAN+U gave: 2.09 eV, indirect. The least direct gap is 2.42 eV. That is in the zone of the magnetic cell, which is twice as large as the crystal's primitive cell and folds its bands.", "The Kohn–Sham levels lie 1.51 eV apart, and the derivative discontinuity raises the empty ones by 0.58 eV.", "Band gap in r²SCAN+U itself, by our DFT code in the ground state: 2.28 eV, indirect.", "Moments within atomic spheres in GLLB-SC: V 2.72 μB (r²SCAN+U has 2.17)."]}, "run_times": {"this_calculation": ["GPAW, GLLB-SC ground state and band-edge search (8 atoms, 120 k-points, spin-polarised): 3.8 min on 16 vCPUs (AMD EPYC)."]}}